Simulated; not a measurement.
{"formula": "Cu2HgGeTeS3", "space_group": "Cm", "property": "Bader charges", "method": {"name": "r²SCAN, with Bader's analysis of the density", "program": "our DFT code", "known_error": "In our tests on over 100 crystals, our DFT code's and VASP's mean charges of an element differed by 0.01 e in the median, and by about 0.3 e at most, in perchlorates, where our DFT code's match a calculation with all the electrons."}, "notes": ["A Bader charge is not an oxidation state: in a salt it's usually smaller, and in an alloy it also counts how the atoms share the space.", "Our own script averages the atoms' charges, and gives any maximum of the density on a bond between two like atoms of a non-metal or metalloid to those atoms.", "The values leave out spin–orbit coupling.", "The remaining notes are on the crystal's structure and ground state.", "The ground state's two gaps alone don't show whether spin–orbit coupling has inverted the bands.", "r²SCAN puts Cu's and Ag's filled d levels too high, so such a compound's gap is typically 0.6 to 1.1 eV too narrow, and can close."], "values": {"mean_charges_e": {"Cu": 0.48, "Hg": 0.46, "Ge": 1.09, "Te": -0.21, "S": -0.77}, "mean_basin_volumes_Å3": {"Cu": 14.6, "Hg": 25.1, "Ge": 15.4, "Te": 32.8, "S": 24.3}}, "structure": {"cell": {"a": 8.054, "b": 8.013, "c": 6.686, "beta": 125.65}, "sites": [["Cu", "4b", 0, 0.223, 0], ["Hg", "2a", 0.4894, 0, 0.4715], ["Ge", "2a", 0.9614, 0, 0.4617], ["Te", "2a", 0.3535, 0, 0.764], ["S", "2a", 0.8818, 0, 0.7364], ["S", "4b", 0.3461, 0.2755, 0.2049]], "relaxed_in": "r²SCAN", "starting_structure": "a calculated one from the Open Quantum Materials Database"}, "ground_state": {"method": "r²SCAN", "program": "our DFT code", "energy_above_hull_meV_per_atom": 73, "magnetic_order": "none"}, "run_times": {"this_property": ["Our DFT code, r²SCAN single point with Bader charges (8 atoms, 245 k-points): 30 s on 4 vCPUs (AMD EPYC)."]}}